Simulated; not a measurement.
{"formula": "Mg3Se2S", "space_group": "Immm", "property": "elastic stiffness", "method": {"name": "r²SCAN, from the stresses under strains of about 1% with the atoms relaxed, at 0 K", "program": "dft", "known_error": "In our tests of r²SCAN on semiconductors and insulators without moments, the bulk modulus was typically 6% from the measured one (167 crystals), and the shear modulus 4%, mostly too high (57)."}, "notes": ["The constants are the independent ones, in Voigt's notation, with x along a and y in the plane of a and b.", "The first three moduli are a polycrystal's, as Hill's means of Reuss's and Voigt's bounds, and they give the sound speeds and the Debye temperature. The hydrostatic bulk modulus is a single crystal's, in the limit of zero pressure. The minimum conductivity is Cahill's estimate of what vibrations alone would carry in the same solid fully disordered, at high temperature, and isn't the crystal's.", "An elastically stable crystal can still have unstable vibrations.", "The remaining notes are on the crystal's structure and ground state.", "The gap in r²SCAN is typically 20 to 30% too narrow, by our tests."], "values": {"bulk_modulus_GPa": 70.0, "shear_modulus_GPa": 49.5, "young_modulus_GPa": 120, "poisson_ratio": 0.21, "elastically_stable": true, "elastic_constants_GPa": {"C11": 139, "C12": 39.1, "C13": 33.2, "C22": 131, "C23": 39.4, "C33": 137, "C44": 51.6, "C55": 45.9, "C66": 51.9}, "density_g_per_cm3": 3.73, "hydrostatic_bulk_modulus_GPa": 70.0, "bulk_modulus_bounds_GPa": [70.0, 70.0], "shear_modulus_bounds_GPa": [49.4, 49.6], "universal_anisotropy_index": 0.02, "bulk_over_shear_modulus": 1.42, "young_moduli_along_x_y_z_GPa": [123, 113, 122], "linear_compressibilities_along_x_y_z_per_TPa": [4.72, 4.78, 4.78], "longitudinal_sound_speed_km_per_s": 6.04, "transverse_sound_speed_km_per_s": 3.64, "mean_sound_speed_km_per_s": 4.03, "debye_temperature_K": 445, "minimum_lattice_thermal_conductivity_W_per_m_K": 1.0}, "structure": {"cell": {"a": 3.803, "b": 5.39, "c": 11.43}, "sites": [["Mg", "2a", 0, 0, 0], ["Mg", "4i", 0, 0, 0.3417], ["Se", "4j", 0.5, 0, 0.1672], ["S", "2d", 0.5, 0, 0.5]], "relaxed_in": "r²SCAN", "starting_structure": "a calculated one from the Alexandria database"}, "ground_state": {"method": "r²SCAN", "program": "dft", "energy_above_hull_meV_per_atom": 18, "magnetic_order": "none"}, "run_times": {"this_property": ["r²SCAN relaxation in a fixed cell for the elastic constants, 6 runs (6 atoms, 160 k-points, 3 steps): 13 to 17 s each on 4 vCPUs (AMD EPYC), summing to 91 s."]}}